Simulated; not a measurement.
{"conductor": "Al3Hf (D022)", "space_group": "I4/mmm (139)", "shape": "a free-standing wire along [100]", "atoms_in_the_bare_cut's_repeat": "Al18Hf6", "nominal_diameter_nm_at_r²SCAN's_lattice": 1.15, "series": ["The wires of Al3Hf (D022) along [100]", "Conductors' bare wires of about 1.25 nm in diameter"], "about": "The ballistic conductance counts the channels that are open along the current, with the atoms at rest. It's the most that this perfect periodic structure could pass, with ideal contacts, and isn't a resistivity: a real line conducts far less once it's longer than a mean free path, and roughness can scatter its surface's states most.", "method": "Plane-wave PAW DFT in VASP, in r²SCAN, PBEsol, RPBE and PBEsol+SOC, at 450 eV, with the datasets Al and Hf_pv, about 11 Å of vacuum and no dipole correction. The structure is r²SCAN's, and in PBEsol and RPBE it's scaled evenly to that method's own bulk volume, without being relaxed again. PBEsol+SOC adds spin–orbit coupling to PBEsol's converged potential, without further self-consistency. The self-consistent run, which gives the work function, has a Gaussian smearing of 0.06 eV, and k-points that span 60 Å or more. In its fixed potential we took the bands and their slopes at 51 k-points in r²SCAN, on a mesh that is 3 times as fine near the Fermi level. Our own script then continued each level linearly across its cell of that mesh, found the chemical potential at 300 K, and averaged the number of open channels over the electrons' energies. The bulk's values are calculated likewise, along the same direction. The nominal diameter and cross-section are those of a cylinder that holds the conductor's atoms at the bulk's mean volume for an atom. The excess energy is at 0 K, over as much of the bulk crystal as its atoms make. 1 fΩ m² is 10⁻¹⁵ Ω m², and one quantum is 77.5 µS.", "structure_found_by": "Of the round cuts of about this diameter through the crystal, we took the one that breaks the fewest bonds for its girth and keeps near the formula, by a count of bonds and not by DFT. It keeps r²SCAN's bulk lattice along its axis, in the shortest repeat. PBEsol relaxed all its atoms, both as cut and from a shaken start with no symmetry. The shaken one ended no lower, to within 8 meV, so r²SCAN then relaxed the other. Longer repeats and other packings weren't searched, so it needn't be the lowest form, and a real wire might reconstruct or break up. r²SCAN's relaxation has 0.1 eV of smearing, and k-points that span 80 Å or more. With those it also tried a start with parallel moments and one with mixed signs. No moment of 0.1 μB stayed that lowers the cell by 3 meV, so the final runs start with no spin. r²SCAN was also searched again with its final run's settings, from parallel and mixed moments, and the lowest settled state is taken if it's over 3 meV lower, in that method alone and with no further relaxation.", "tests": "Our sums gave free electrons' exact conductance within 1% in one, two and three dimensions, but they can miscount at a node or a small gap, usually upwards, unless the mesh there is very fine. Several metals' bulk conductances are within about 1% of those that a second code, our DFT code, gave by another method, and CoSi's and CuAl2's within 3%. A finer mesh moved most tested bulks' by at most about 1%. In six wires, of Cu, Ru, Mo, NiAl, CoSi and NbAs, a cutoff of 600 eV, 5 Å more vacuum or denser k-points in the self-consistent run moved r²SCAN's conductance by at most 1.3%, its excess energy by 0.2% and its work function by 0.09 eV (2%). Two other settings matter more. ", "lab_check": "The conductance hasn't been checked against measurements. The work functions missed our check, on 24 clean faces of ten elements, in films of 1.5 nm or more, against Derry, Kern and Worth's recommended values (as arXiv:1902.07811 quotes them). On average r²SCAN's were 0.28 eV (5.9%) off, PBEsol's 0.20 eV (4.2%) and RPBE's 0.41 eV (8.7%), mostly too low, where our mark was 5%. Their changes between faces were 38 to 43% off, against a mark of 35%, though about 89% had the right sign.", "doubts": ["Some of these results are doubtful; see the notes after them."], "results": {"r²SCAN": {"ballistic_conductance_along": {"[100]": {"in_quanta_of_2e2_over_h": 5.22, "per_area_of_the_cross_section_per_fOhm_m2": 0.389, "the_bulk's_per_fOhm_m2": 0.521, "over_the_bulk's": 0.746, "quanta_with_the_chemical_potential_shifted_by_eV": {"-0.2": 3.2, "-0.1": 4.01, "+0.1": 6.14, "+0.2": 4.7}, "conductivity_over_the_bulk's_if_all_states_had_one_lifetime": 0.28}}, "density_of_states_at_the_chemical_potential_per_eV_and_atom_of_the_conductor": 0.491, "the_bulk's_density_of_states": 0.289, "work_function_eV": 3.9, "excess_energy_eV_per_atom": 0.786, "excess_energy_per_nominal_surface_J_m2": 2.13}, "PBEsol": {"lengths_scaled_by": 0.999, "ballistic_conductance_along": {"[100]": {"in_quanta_of_2e2_over_h": 5.4, "per_area_of_the_cross_section_per_fOhm_m2": 0.403, "the_bulk's_per_fOhm_m2": 0.521, "over_the_bulk's": 0.774, "quanta_with_the_chemical_potential_shifted_by_eV": {"-0.2": 3.67, "-0.1": 4.17, "+0.1": 6.61, "+0.2": 4.28}, "conductivity_over_the_bulk's_if_all_states_had_one_lifetime": 0.288}}, "density_of_states_at_the_chemical_potential_per_eV_and_atom_of_the_conductor": 0.566, "the_bulk's_density_of_states": 0.31, "work_function_eV": 3.92, "excess_energy_eV_per_atom": 0.795, "excess_energy_per_nominal_surface_J_m2": 2.16}, "RPBE": {"lengths_scaled_by": 1.0134, "ballistic_conductance_along": {"[100]": {"in_quanta_of_2e2_over_h": 5.28, "per_area_of_the_cross_section_per_fOhm_m2": 0.383, "the_bulk's_per_fOhm_m2": 0.51, "over_the_bulk's": 0.751, "quanta_with_the_chemical_potential_shifted_by_eV": {"-0.2": 3.88, "-0.1": 4.41, "+0.1": 6.79, "+0.2": 4.71}, "conductivity_over_the_bulk's_if_all_states_had_one_lifetime": 0.277}}, "density_of_states_at_the_chemical_potential_per_eV_and_atom_of_the_conductor": 0.558, "the_bulk's_density_of_states": 0.316, "work_function_eV": 3.79, "excess_energy_eV_per_atom": 0.687, "excess_energy_per_nominal_surface_J_m2": 1.82}, "PBEsol+SOC": {"lengths_scaled_by": 0.999, "ballistic_conductance_along": {"[100]": {"in_quanta_of_2e2_over_h": 5.29, "per_area_of_the_cross_section_per_fOhm_m2": 0.395, "the_bulk's_per_fOhm_m2": 0.514, "over_the_bulk's": 0.769, "quanta_with_the_chemical_potential_shifted_by_eV": {"-0.2": 3.73, "-0.1": 3.99, "+0.1": 5.9, "+0.2": 4.26}, "conductivity_over_the_bulk's_if_all_states_had_one_lifetime": 0.279}}, "density_of_states_at_the_chemical_potential_per_eV_and_atom_of_the_conductor": 0.604, "the_bulk's_density_of_states": 0.309}}, "agreement_on_the_conductance_per_area": {"[100]": {"range_across_methods_as_percent_of_their_mean": 5, "it_is": "below the bulk's in every method"}}, "inside_the_wire": {"about": "In r²SCAN. The shares of the conductance along [100] weigh each state by its projections on the atoms' spheres, which favour d orbitals.", "a_bond_joins_atoms_of_the_ideal_cut_within_A": 3.33, "percent_of_the_bulk's_bonds_lost": 26, "mean_change_in_a_bond's_length_percent": -1.4, "widest_distance_across_between_nuclei_A": 10.5, "percent_of_atoms_that_lost_a_bond": 75, "percent_of_the_conductance_on_those": 77}, "structure_in_r²SCAN": {"repeat_A": [[3.919, 0.0, 0.0]], "currents'_directions": {"[100]": [1.0, 0.0, 0.0]}, "atoms_A": [["Al", 0.0, 6.181, 9.799], ["Al", 1.959, 4.202, 9.785], ["Al", 1.959, 6.206, 7.713], ["Hf", 0.0, 4.249, 7.617], ["Hf", 1.959, 6.162, 11.921], ["Al", 1.959, 8.077, 9.797], ["Al", 0.0, 4.202, 12.119], ["Al", 0.0, 2.272, 9.832], ["Hf", 0.0, 8.253, 7.531], ["Al", 1.959, 2.255, 7.625], ["Al", 0.0, 8.123, 12.077], ["Hf", 1.959, 2.311, 11.99], ["Al", 0.0, 6.105, 5.51], ["Al", 1.959, 4.195, 5.525], ["Al", 0.0, 10.101, 9.9], ["Al", 0.0, 6.206, 14.118], ["Al", 1.959, 7.867, 5.512], ["Al", 1.959, 4.207, 14.072], ["Al", 1.959, 0.44, 9.744], ["Al", 1.959, 10.297, 8.292], ["Al", 0.0, 2.143, 5.612], ["Hf", 0.0, 0.331, 7.705], ["Hf", 1.959, 10.013, 11.861], ["Al", 1.959, 8.201, 14.011]]}, "notes_on_the_results": {"doubts": ["An atom moved by 0.7 Å from the ideal cut, so this has partly rebuilt itself, and may no longer have the named faces or the crystal's packing."]}, "run_times": ["r²SCAN relaxation of a bulk crystal, in VASP, 2 runs (4 atoms): 52 to 136 s each on 16 vCPUs (AMD EPYC).", "r²SCAN bands of a bulk crystal, in VASP (4 atoms): 878 s on 32 vCPUs (AMD EPYC).", "PBEsol relaxation of a bulk crystal, in VASP, 2 runs (4 atoms): 27 to 42 s each on 16 vCPUs (AMD EPYC, Intel Xeon).", "PBEsol bands of a bulk crystal, in VASP (4 atoms): 510 s on 32 vCPUs (AMD EPYC).", "RPBE relaxation of a bulk crystal, in VASP, 2 runs (4 atoms): 23 to 39 s each on 16 vCPUs (AMD EPYC, Intel Xeon).", "RPBE bands of a bulk crystal, in VASP (4 atoms): 536 s on 32 vCPUs (AMD EPYC).", "PBEsol bands with spin–orbit coupling of a bulk crystal, in VASP (4 atoms): 1,892 s on 32 vCPUs (AMD EPYC).", "PBEsol relaxation of a wire, in VASP, 2 runs (24 atoms): 273 to 317 s each on 32 vCPUs (Intel Xeon).", "r²SCAN relaxation of a wire, in VASP (24 atoms): 684 s on 32 vCPUs (AMD EPYC).", "r²SCAN single point of a wire, in VASP, 4 runs (24 atoms): 523 to 889 s each on 32 vCPUs (AMD EPYC, Intel Xeon).", "r²SCAN bands of a wire, in VASP (24 atoms): 1,369 s on 32 vCPUs (AMD EPYC).", "r²SCAN single point of a bulk crystal, in VASP (4 atoms): 258 s on 16 vCPUs (Intel Xeon).", "PBEsol bands of a wire, in VASP (24 atoms): 708 s on 32 vCPUs (AMD EPYC).", "PBEsol single point of a bulk crystal, in VASP (4 atoms): 127 s on 16 vCPUs (AMD EPYC).", "RPBE bands of a wire, in VASP (24 atoms): 597 s on 32 vCPUs (AMD EPYC).", "RPBE single point of a bulk crystal, in VASP (4 atoms): 122 s on 16 vCPUs (AMD EPYC).", "PBEsol bands with spin–orbit coupling of a wire, in VASP (24 atoms): 2,437 s on 32 vCPUs (AMD EPYC)."]}